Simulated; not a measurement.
{"formula": "La2MgCo", "space_group": "C2/m", "property": "relaxed structure and formation energy", "method": {"name": "r²SCAN", "program": "dft", "known_error": "On alloys and other crystals with few anions or none in our tests, it missed measured formation enthalpies by 0.05 eV per atom and volumes by 1.5% on average. Its competing phases and elements may have used one too. Put on one zero, their energies agreed within 0.13 meV per atom in nine of ten, but about one magnetic run in fifty ended in another state."}, "notes": ["DFT took every step of the relaxation. No distortion of lower symmetry was looked for, except any that an order of spins or orbitals brings, so the crystal may be unstable against one.", "The hull is built from a list of measured and predicted phases of these elements, in the same method. Most of those were relaxed by a learned potential and then loosely by DFT, which in a few left the potential's cell as it was.", "In our tests the cohesive energies of 22 transition metals missed by 0.4 eV per atom on average, and a compound carries its elements' errors in proportion.", "The states at the Fermi level are averaged over about 0.1 eV.", "A label such as La1 counts that element's sites, in the structure's order.", "The formation energy is relative to double hcp La, hcp Mg and ferromagnetic fcc Co (lower in r²SCAN than its usual form).", "r²SCAN puts the magnetic metals Cr, Fe and Co too low in energy beside many of their compounds, so one that has been made can seem unstable, most of all where that element is among its competing phases. In our tests, the formation energies of CoSb, Co₂P, Zr₂Co, HfCo₂, FeGe, FeSi and Cr₃Si lay about 0.1 to 0.2 eV per atom above measured ones, but those of Pt's alloys with Cr or Fe (CrPt₃, FePt, FePt₃ and Fe₃Pt) lay about as far below."], "caution": "Some of these results are doubtful; see the notes after them.", "values": {"formation_energy_eV_per_atom": -0.022, "energy_above_hull_meV_per_atom": 76, "cohesive_energy_eV_per_atom": 3.6, "band_gap_eV": 0.0, "states_at_fermi_level_per_eV_per_atom": 0.79, "unenhanced_sommerfeld_coefficient_mJ_per_K2_per_mol_of_atoms": 1.85, "density_g_per_cm3": 5.38, "volume_Å3_per_atom": 27.85, "magnetic_order": "none", "dimensions_of_bonding": 3, "is_polar": false, "nearest_neighbours_Å": {"La–Co": 2.68, "Mg–Co": 2.78}, "neighbours": {"La1": "3 Co (2 at 2.69 and 1 at 3.18 Å, the nearest two 90° apart), 4 Mg (2 at 3.40 and 2 at 3.69 Å) and 6 La (1 at 3.61, 2 at 3.73 and 3 at 3.81 Å)", "La2": "3 Co (2 at 2.68 and 1 at 3.20 Å, the nearest two 91° apart), 4 Mg (2 at 3.45 and 2 at 3.73 Å) and 6 La (1 at 3.61, 2 at 3.73 and 3 at 3.81 Å)", "Mg": "1 Co at 2.78 Å, 1 Mg at 3.29 Å and 4 La (2 at 3.40 and 2 at 3.45 Å)", "Co": "6 La (4 at 2.68 to 2.69 and 2 at 3.18 to 3.20 Å), 1 Mg at 2.78 Å and 2 Co at 2.80 Å"}, "lowest_mixture_of_other_formulas": [{"formula": "LaCo", "space_group": "P6_3/mmc", "share_of_atoms": 0.5, "formation_energy_eV_per_atom": -0.07, "structure_is_from": "our own calculations"}, {"formula": "LaMg", "space_group": "Pm-3m", "share_of_atoms": 0.5, "formation_energy_eV_per_atom": -0.125, "structure_is_from": "the Materials Project"}], "energy_above_that_mixture_meV_per_atom": 76, "lower_form_from_a_second_start": {"space_group": "C2/m", "cell": {"a": 17.302, "b": 3.73, "c": 7.716, "beta": 114.24}, "sites": [["La", "4i", 0.1257, 0, 0.1093], ["La", "4i", 0.1584, 0, 0.6306], ["Mg", "4i", 0.487, 0, 0.2809], ["Co", "4i", 0.2955, 0, 0.0557]]}}, "structure": {"cell": {"a": 17.212, "b": 3.813, "c": 7.38, "beta": 113.1}, "sites": [["La", "4i", 0.137, 0, 0.1162], ["La", "4i", 0.1616, 0, 0.6527], ["Mg", "4i", 0.4892, 0, 0.2682], ["Co", "4i", 0.3144, 0, 0.0755]], "relaxed_in": "r²SCAN", "before_relaxation": {"source": "a calculated one from the Alexandria database", "space_group": "C2/m", "cell": {"a": 16.925, "b": 3.828, "c": 7.463, "beta": 112.59}, "sites": [["La", "4i", 0.1326, 0, 0.1059], ["La", "4i", 0.1625, 0, 0.6463], ["Mg", "4i", 0.4904, 0, 0.2752], ["Co", "4i", 0.3117, 0, 0.0772]]}}, "notes_on_the_results": {"notes": ["Started from a learned potential's guess instead, DFT relaxes the crystal into another form, with space group C2/m and 28.38 Å³ per atom, which is 24 meV per atom lower. That form is antiferromagnetic, with moments of up to 1.28 μB within atomic spheres.", "Neighbours in that form: La1 has 3 Co (2 at 2.90 and 1 at 3.13 Å), 4 Mg (2 at 3.39 and 2 at 3.69 Å) and 7 La at 3.73 to 3.97 Å. La2 has 3 Co (2 at 2.90 and 1 at 3.16 Å), 4 Mg (2 at 3.42 and 2 at 3.60 Å) and 6 La at 3.73 to 3.96 Å. Mg has 1 Co at 3.04 Å, 1 Mg at 3.22 Å and 8 La at 3.39 to 3.69 Å. Co has 2 Co at 2.36 Å (104° apart), 6 La (4 at 2.90, 1 at 3.13 and 1 at 3.16 Å) and 1 Mg at 3.04 Å.", "The other values and the later notes are of the crystal, and not of that form.", "Another structure of this formula, one from Alexandria in space group C2/m too, with much the same sites, lies 23 meV per atom below the crystal. That structure has a formation energy of −0.045 eV per atom and 28.2 Å³ per atom, and is listed with 8 atoms in its primitive cell. On its own mesh of k-points, that structure's gap is zero in r²SCAN.", "No lower state came from starting with parallel or opposed spins."]}, "run_times": {"relaxation_and_ground_state": ["The learned potential PET-OMat, first guess at the structure, which DFT may not use (8 atoms): 12 s on 4 vCPUs (AMD EPYC).", "r²SCAN single point, 11 runs (8 atoms): from 18 s (192 k-points, light settings) to 2.0 min (480 k-points, spin-polarised) on 4 vCPUs, summing to 7.0 min.", "r²SCAN single point, 27 runs (spin-polarised): from 14 s (8 atoms, 192 k-points, light settings) to 95 s (32 atoms, 72 k-points, light settings) on 16 vCPUs, summing to 14 min.", "r²SCAN relaxation, 4 runs (8 atoms): from 30 s (200 k-points, 6 steps) to 2.4 min (200 k-points, spin-polarised, 7 steps) on 4 vCPUs, summing to 4.6 min.", "r²SCAN relaxation, 2 runs (16 atoms, spin-polarised): 32 s (96 k-points, 5 steps) and 1.8 min (120 k-points, 6 steps) on 16 vCPUs (AMD EPYC).", "r²SCAN single point with band energies (8 atoms, 200 k-points, bands at 296 k-points): 61 s on 4 vCPUs (AMD EPYC).", "Together these used 5.1 vCPU-hours."]}}